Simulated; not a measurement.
{"formula": "Tl4Ta2S11", "space_group": "P-1", "property": "the gap in a hybrid whose share of exact exchange follows the crystal's screening", "method": {"name": "a dielectric-dependent hybrid, starting from the crystal as relaxed in r²SCAN+rVV10", "program": "dft", "run_in": "DD-r²SCANH with spin–orbit coupling", "in_general": "DD-r²SCANH is r²SCAN with a share 1/ε∞ of exact exchange at every range. Elements beyond Ni bring spin–orbit coupling, except beside some lanthanides. Zero-point motion, narrowing wide gaps by up to 1 eV, is omitted. Allowing for both, over 39 solids (Riemelmoser et al., 2026, Nat. Commun. 17, 8323) its mean error was 0.1 eV for gaps under 4.5 eV and 0.4 above. HSE06 rivals it only below 2 eV. The DFT code gives the permittivity and the levels, and our own scripts find the band edges among them.", "caveats": ["This hybrid has no fitted number, but its authors chose r²SCAN as its base by agreement with measured band gaps, and this crystal may have been among those compared."]}, "structure": {"cell": {"a": 7.716, "b": 8.872, "c": 13.251, "alpha": 73.02, "beta": 88.76, "gamma": 85.9}, "sites": [["Tl", "2i", 0.0035, 0.278, 0.3834], ["Tl", "2i", 0.2494, 0.5902, 0.9169], ["Tl", "2i", 0.2819, 0.0278, 0.9316], ["Tl", "2i", 0.4347, 0.2391, 0.522], ["Ta", "2i", 0.1644, 0.8887, 0.3105], ["Ta", "2i", 0.3824, 0.631, 0.198], ["S", "2i", 0.0295, 0.3208, 0.616], ["S", "2i", 0.0966, 0.9337, 0.7484], ["S", "2i", 0.1028, 0.5589, 0.1532], ["S", "2i", 0.1081, 0.8003, 0.1318], ["S", "2i", 0.1322, 0.1381, 0.1693], ["S", "2i", 0.2296, 0.9593, 0.4571], ["S", "2i", 0.2307, 0.5989, 0.3903], ["S", "2i", 0.3826, 0.5156, 0.685], ["S", "2i", 0.4583, 0.3467, 0.257], ["S", "2i", 0.4666, 0.8675, 0.2465], ["S", "2i", 0.4813, 0.2994, 0.9636]], "relaxed_in": "r²SCAN+rVV10", "starting_structure": "a measured one from the Crystallography Open Database"}, "values": {"band_gap_by_DD-r²SCANH_in_eV": 2.36, "excess_of_the_least_direct_gap_over_the_band_gap_by_DD-r²SCANH_in_eV": 0.06, "electronic_permittivity_by_r²SCAN": 6.76}, "notes_on_the_results": {"notes": ["The DFT code calculated the crystal as relaxed in r²SCAN+rVV10, with no atom moved, in the dielectric-dependent hybrid DD-r²SCANH, which here is r²SCAN with 14.8% exact exchange at every range.", "That share is the inverse of the electronic permittivity, which by perturbation theory in r²SCAN is 6.76, the mean of the principal values 6.43, 6.83 and 7.02.", "Band gap in DD-r²SCANH, with spin–orbit coupling: 2.36 eV, indirect, from a point near k = (−0.15, 0.17, 0.04) to a point near k = (−0.25, 0.46, 0.46). At their nearest, the two edges' k-points lie 0.27 Å⁻¹ apart. The least direct gap is 2.42 eV, at a point near k = (0.15, −0.17, 0.03). Without the coupling the band gap is 2.41 eV. Here k is in the reciprocal axes of the conventional cell."]}, "run_times": {"this_calculation": ["r²SCAN DFPT permittivity and Born charges with their ground state (34 atoms, 18 k-points, further k-points of its own for the field's response): 1.9 min on 16 vCPUs (AMD EPYC).", "r²SCAN-based global hybrid single point with band energies (34 atoms, 8 k-points, bands at 8 k-points): 7.2 min on 32 vCPUs (Intel Xeon).", "r²SCAN+SOC single point with band energies (34 atoms, 12 k-points, with a search for the band edges over many further k-points): 39 s on 16 vCPUs (Intel Xeon).", "r²SCAN-based global hybrid+SOC single point with band energies (34 atoms, 8 k-points, bands at 5 k-points): 1.7 h on 32 vCPUs (AMD EPYC).", "Together these used 58 vCPU-hours."]}}